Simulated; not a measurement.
{"material": "CuAl₂ on AlGaN₂(10-10)", "family": "contacts to nitride semiconductors", "design": {"semiconductor": "AlGaN2", "face": "(10-10)", "contact": "CuAl2"}, "name": "CuAl₂ on AlGaN₂(10-10)", "semiconductor": "AlGaN2", "semiconductor_face": "(10-10)", "contact": "CuAl2", "contact_structure": "relaxed from COD 9012196", "contact_space_group": "I4/mcm", "spin": "none, so any magnetic order is left out", "terminating_element": null, "segregated_element": null, "method": "Periodic cells of alternating semiconductor and contact, each with two interfaces and its own orientation of the contact, which takes the strain. The learned potential PET-MAD chose each cell's endings and arrangement. Our DFT code then relaxed all but the semiconductor's middle in r²SCAN (PAW, 480 eV). A barrier joins r²SCAN's Fermi level to the bulk's HSE06 band edges through the electrostatic potential in that middle, with spin–orbit coupling in the valence edge. It is the named face's, and the interface energy is the mean of that face's and the opposite one's. The interface energy is against the bulk semiconductor and the strained contact, whose strain energy is the learned potential's, at the chemical potentials given, which are in the middle of any range that is left free, and against the pure element for any added atoms. That with no reservoir has each cell at the potentials that favour it least, of those that the two crystals allow with the difference between the two mixed elements held as given. A relaxation has settled once its forces are under 0.12 eV/Å and the next step promises under 0.03 eV, or once they are under 0.35 eV/Å and two steps have gained under 0.03 eV.", "check_against_measurements": {"summary": "This method failed its comparison with measurements on such contacts. Against published electron barriers of 13 contacts on GaN and AlN, it was 1.16 eV off (root mean square), though studies of n-type and p-type layers differ by more than that among themselves. Within one study, the difference between two contacts was 1.00 eV off, which is worse than the 0.42 eV of predicting none. AlGaN₂, BN, most compounds and interface energies are unchecked. That comparison came before the search was made to favour stoichiometric faces, and a rerun of most of its cases was still worse than predicting none. The calculated gaps of GaN and AlN are 3.15 and 5.61 eV, against a measured 3.43 (Liu et al., MRS Proceedings) and 6.02 (Physical Review B 82, 075208, 2010). So these values are this method's, and aren't known to be a real contact's.", "properties": {}}, "notes": ["with one cell, the barrier is that of the arrangement found, and another search could give a different one", "this face is nonpolar, but the ordered crystal's two sides differ, so the barrier is one side's, and is rough, as the potential's slope in the semiconductor's middle is followed in a straight line to the face", "every interface is clean and at 0 K; the search lets the outer 3 to 4 Å of each crystal mix, which for a reactive metal can take up most or all of the contact, as that may be only 11 Å thick", "the search is short and can miss the lowest arrangement, and the barriers have no image lowering or band bending", "the k-mesh is shifted to leave out the zone's centre, so states at a band's very edge aren't sampled; a negative barrier means that the Fermi level lies in the band, and its size is rough", "VASP supplied the band edges' small steps from the k-mesh to the true extrema, and the spin–orbit shift", "the two mixed elements' chemical potentials differ as the energies of formation of AlN and GaN do, or as nearly as the contact allows", "in choosing the cells, any more or less N than a stoichiometric face has was priced at whichever end of the semiconductor's range of chemical potentials favours it least", "AlGaN₂ is an ordered crystal, which stands for the alloy with equal parts"], "electron_barrier_eV": 1.95, "hole_barrier_eV": 2.23, "hse06_band_gap_eV": 4.18, "interface_energy_J_per_m2": 0.6, "interface_energy_with_no_reservoir_J_per_m2": 0.6, "values_are": "means over the cells", "cells_without_a_result": 0, "barrier_standard_error_eV": 0.27, "barrier_standard_error_is": "from the 0.27 eV by which such a contact's cells usually scatter", "chemical_potentials_against_the_elements_eV": {"Al": -0.24, "Ga": 0.0, "N": -2.15, "Cu": 0.0}, "cells": [{"contact_face": "(100)", "contact_strains_percent": [6.2, 4.9], "area_angstrom2": 32.1, "formula": "Al37Cu12Ga17N36", "electron_barrier_eV": 1.95, "hole_barrier_eV": 2.23, "interface_energy_J_per_m2": 0.6, "rough_electron_barrier_at_the_opposite_face_eV": 1.66, "k_mesh": [6, 4, 1], "largest_force_eV_per_angstrom": 0.092, "relaxation_settled": true, "thickest_mixed_layer_angstrom": 0.0, "contact_atoms": 31, "contact_atoms_over_3.6_angstrom_from_the_semiconductors": 21, "structure_from_the_learned_potential": {"lattice_angstrom": [[0.0, 5.098, 0.0], [-6.291, 0.0, 0.0], [-1.471, -0.06, 38.381]], "species": ["Al", "Al", "Cu", "Al", "Cu", "Cu", "Al", "Al", "N", "N", "Al", "Al", "N", "Ga", "Ga", "N", "N", "N", "Al", "Al", "N", "N", "Ga", "Ga", "Al", "N", "Al", "N", "Ga", "N", "Ga", "N", "Al", "N", "Al", "N", "Ga", "N", "Ga", "N", "Al", "N", "Al", "N", "Ga", "N", "Ga", "N", "Al", "N", "Al", "N", "Ga", "N", "Ga", "N", "Al", "N", "Al", "N", "Ga", "N", "Ga", "N", "Al", "Al", "N", "N", "N", "Ga", "N", "Ga", "Al", "Al", "N", "N", "N", "N", "Al", "Ga", "Al", "Al", "Cu", "Cu", "Al", "Cu", "Al", "Al", "Cu", "Cu", "Al", "Al", "Al", "Al", "Cu", "Cu", "Al", "Al", "Al", "Al", "Cu", "Cu"], "cartesian_positions_angstrom": [[-5.469, 4.694, -15.674], [-1.186, 2.18, -15.442], [-4.988, 2.246, -14.938], [-1.954, 4.749, -14.481], [-0.108, 0.784, -13.624], [-4.071, 0.287, -13.659], [0.027, 3.333, -13.205], [-3.201, 2.626, -13.235], [-3.143, 3.163, -11.421], [-6.285, 3.248, -11.336], [-3.167, 5.068, -11.358], [-6.273, 5.134, -11.237], [-1.601, 0.582, -10.451], [-1.576, 2.537, -10.47], [-4.71, 2.539, -10.448], [-4.696, 0.59, -10.391], [-1.578, 3.204, -8.66], [-4.713, 3.206, -8.642], [-1.583, 5.097, -8.603], [-4.709, 5.096, -8.577], [-0.006, 0.579, -7.722], [-3.141, 0.58, -7.705], [-0.003, 2.545, -7.723], [-3.142, 2.542, -7.715], [-6.292, 0.008, -5.89], [-6.292, 3.211, -5.916], [-3.143, 0.007, -5.883], [-3.145, 3.212, -5.91], [-1.573, 2.55, -4.994], [-1.573, 0.584, -4.994], [-4.718, 2.55, -4.994], [-4.718, 0.584, -4.994], [-4.718, 0.012, -3.178], [-4.718, 3.217, -3.178], [-1.573, 0.012, -3.178], [-1.573, 3.217, -3.178], [-6.291, 2.55, -2.27], [-6.291, 0.584, -2.27], [-3.145, 2.55, -2.27], [-3.145, 0.584, -2.27], [-3.145, 0.012, -0.454], [-3.145, 3.217, -0.454], [-6.291, 0.012, -0.454], [-6.291, 3.217, -0.454], [-4.718, 2.55, 0.454], [-4.718, 0.584, 0.454], [-1.573, 2.55, 0.454], [-1.573, 0.584, 0.454], [-1.573, 0.012, 2.27], [-1.573, 3.217, 2.27], [-4.718, 0.012, 2.27], [-4.718, 3.217, 2.27], [-3.145, 2.55, 3.178], [-3.145, 0.584, 3.178], [-6.291, 2.55, 3.178], [-6.291, 0.584, 3.178], [-6.291, 0.012, 4.994], [-6.291, 3.217, 4.994], [-3.145, 0.012, 4.994], [-3.145, 3.217, 4.994], [-1.574, 2.553, 5.897], [-1.574, 0.588, 5.906], [-4.716, 2.551, 5.89], [-4.718, 0.588, 5.901], [-4.714, 5.109, 7.702], [-1.575, 5.111, 7.71], [-4.713, 3.217, 7.717], [-1.58, 3.216, 7.735], [-6.287, 0.586, 8.612], [-6.285, 2.548, 8.602], [-3.149, 0.583, 8.631], [-3.154, 2.549, 8.627], [-6.281, 5.107, 10.406], [-3.149, 5.107, 10.432], [-6.243, 3.218, 10.44], [-3.199, 3.213, 10.495], [-1.564, 0.622, 11.266], [-4.719, 0.628, 11.312], [-4.736, 2.542, 11.35], [-1.56, 2.623, 11.336], [-4.786, 0.238, 13.168], [-1.521, 0.658, 13.138], [-5.416, 2.887, 13.722], [-1.523, 3.228, 13.662], [-3.368, 2.09, 14.558], [-0.177, 4.762, 14.936], [-2.697, 4.63, 15.406], [-0.627, 2.075, 15.672], [-4.768, 3.374, 16.288], [-4.721, 0.827, 16.308], [-0.452, 4.691, 17.366], [-2.807, 2.093, 17.348], [-3.692, 4.634, 18.274], [-5.764, 2.136, 18.331], [-1.62, 0.847, 19.213], [-1.618, 3.4, 19.198], [-3.702, 2.098, 20.131], [-5.754, 4.685, 20.067], [-0.417, 2.146, 21.015], [-2.817, 4.651, 21.071], [-4.718, 3.39, 22.129], [-4.766, 0.834, 22.121]]}, "structure_relaxed_in_r2scan": {"lattice_angstrom": [[0.0, 5.098, 0.0], [-6.291, 0.0, 0.0], [-1.438, 0.005, 38.553]], "species": ["Al", "Al", "Cu", "Al", "Cu", "Cu", "Al", "Al", "N", "N", "Al", "Al", "N", "Ga", "Ga", "N", "N", "N", "Al", "Al", "N", "N", "Ga", "Ga", "Al", "N", "Al", "N", "Ga", "N", "Ga", "N", "Al", "N", "Al", "N", "Ga", "N", "Ga", "N", "Al", "N", "Al", "N", "Ga", "N", "Ga", "N", "Al", "N", "Al", "N", "Ga", "N", "Ga", "N", "Al", "N", "Al", "N", "Ga", "N", "Ga", "N", "Al", "Al", "N", "N", "N", "Ga", "N", "Ga", "Al", "Al", "N", "N", "N", "N", "Al", "Ga", "Al", "Al", "Cu", "Cu", "Al", "Cu", "Al", "Al", "Cu", "Cu", "Al", "Al", "Al", "Al", "Cu", "Cu", "Al", "Al", "Al", "Al", "Cu", "Cu"], "cartesian_positions_angstrom": [[-5.415, 4.633, -15.644], [-1.207, 2.1, -15.447], [-4.969, 2.192, -14.986], [-1.917, 4.68, -14.6], [-0.074, 0.72, -13.658], [-3.967, 0.343, -13.679], [0.014, 3.256, -13.212], [-3.232, 2.755, -13.223], [-3.142, 3.197, -11.381], [-6.281, 3.267, -11.332], [-3.173, 5.105, -11.376], [-6.28, 5.166, -11.285], [-1.6, 0.602, -10.44], [-1.572, 2.555, -10.472], [-4.711, 2.555, -10.45], [-4.71, 0.608, -10.386], [-1.575, 3.214, -8.642], [-4.715, 3.217, -8.627], [-1.583, 5.109, -8.622], [-4.716, 5.109, -8.596], [-0.009, 0.588, -7.712], [-3.143, 0.588, -7.702], [-0.003, 2.551, -7.727], [-3.143, 2.549, -7.722], [-6.293, 0.01, -5.9], [-6.291, 3.212, -5.906], [-3.144, 0.009, -5.895], [-3.145, 3.212, -5.903], [-1.573, 2.55, -4.994], [-1.573, 0.584, -4.994], [-4.718, 2.55, -4.994], [-4.718, 0.584, -4.994], [-4.718, 0.012, -3.178], [-4.718, 3.217, -3.178], [-1.573, 0.012, -3.178], [-1.573, 3.217, -3.178], [-6.291, 2.55, -2.27], [-6.291, 0.584, -2.27], [-3.145, 2.55, -2.27], [-3.145, 0.584, -2.27], [-3.145, 0.012, -0.454], [-3.145, 3.217, -0.454], [-6.291, 0.012, -0.454], [-6.291, 3.217, -0.454], [-4.718, 2.55, 0.454], [-4.718, 0.584, 0.454], [-1.573, 2.55, 0.454], [-1.573, 0.584, 0.454], [-1.573, 0.012, 2.27], [-1.573, 3.217, 2.27], [-4.718, 0.012, 2.27], [-4.718, 3.217, 2.27], [-3.145, 2.55, 3.178], [-3.145, 0.584, 3.178], [-6.291, 2.55, 3.178], [-6.291, 0.584, 3.178], [-6.291, 0.012, 4.994], [-6.291, 3.217, 4.994], [-3.145, 0.012, 4.994], [-3.145, 3.217, 4.994], [-1.575, 2.554, 5.909], [-1.574, 0.592, 5.893], [-4.718, 2.552, 5.902], [-4.718, 0.592, 5.889], [-4.72, 5.118, 7.704], [-1.579, 5.12, 7.71], [-4.72, 3.224, 7.71], [-1.583, 3.224, 7.728], [-6.292, 0.602, 8.592], [-6.292, 2.562, 8.626], [-3.151, 0.601, 8.606], [-3.158, 2.562, 8.644], [-6.29, 5.13, 10.402], [-3.159, 5.132, 10.423], [-6.256, 3.242, 10.438], [-3.21, 3.24, 10.471], [-1.572, 0.647, 11.247], [-4.729, 0.673, 11.27], [-4.742, 2.582, 11.359], [-1.578, 2.663, 11.377], [-4.806, 0.335, 13.139], [-1.55, 0.596, 13.123], [-5.315, 2.96, 13.73], [-1.514, 3.182, 13.675], [-3.343, 2.029, 14.639], [-0.166, 4.727, 14.952], [-2.711, 4.557, 15.402], [-0.564, 2.043, 15.617], [-4.761, 3.329, 16.347], [-4.715, 0.77, 16.382], [-0.463, 4.631, 17.386], [-2.777, 2.046, 17.399], [-3.665, 4.593, 18.314], [-5.777, 2.082, 18.357], [-1.603, 0.798, 19.252], [-1.593, 3.352, 19.297], [-3.66, 2.067, 20.228], [-5.77, 4.643, 20.188], [-0.423, 2.096, 21.137], [-2.758, 4.621, 21.166], [-4.685, 3.363, 22.173], [-4.737, 0.818, 22.212]]}}], "run_times": ["structure search with the learned potential PET-MAD (102 atoms): 436 s on 16 vCPUs (AMD EPYC).", "r²SCAN relaxation in our DFT code (102 atoms): 144 s on 16 vCPUs (AMD EPYC).", "r²SCAN single point in our DFT code (102 atoms): 329 s on 16 vCPUs (AMD EPYC)."]}